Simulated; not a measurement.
{"formula": "Ta14AuS2", "space_group": "R-3", "property": "Mössbauer parameters", "of": {"nucleus": "197Au"}, "method": {"name": "r²SCAN", "program": "dft", "known_error": "Those of linear gold(I) were 11 to 38% too small, and those of square-planar gold(III) up to 1.9 mm/s off, most of all where the measured one is near zero."}, "notes": ["Spin–orbit coupling is left out, which can move the gradients at and beside Ta and Au. In our tests it moved some heavy elements' by next to nothing, and Bi's in Bi₂Se₃ by over half.", "The line was fitted to shifts from −1.47 to +2.45 mm/s, so one outside that range may be further off."], "values": {"sites": {"Au": {"isomer_shift_mm_per_s": null, "quadrupole_splitting_mm_per_s": 0.89, "Vzz_1e21_V_per_m2": 8.4, "asymmetry": 0, "Vzz_axis": "along c"}}}, "structure": {"cell": {"a": 7.437, "c": 18.39}, "sites": [["Ta", "6c", 0, 0, 0.4198], ["Ta", "18f", 0.0057, 0.2598, 0.7046], ["Ta", "18f", 0.0337, 0.7639, 0.1249], ["Au", "3a", 0, 0, 0], ["S", "6c", 0, 0, 0.2111]], "relaxed_in": "r²SCAN", "starting_structure": "a calculated one from the Materials Cloud three-dimensional crystals database, as copied in the data set Massive Atomic Diversity"}, "ground_state": {"method": "r²SCAN", "program": "dft", "energy_above_hull_meV_per_atom": 3, "magnetic_order": "none"}, "notes_on_the_results": {"notes": ["The parameters are for atoms at rest. Velocities are for the γ ray of 77.3 keV. The splitting has the sign of eQVzz, for the ground level's tabulated quadrupole moment Q of +547 mb (Stone, IAEA, INDC(NDS)-0833, 2021).", "At Au the isomer shift comes out as +4.54 mm/s.", "By Löwdin's projections in the DFT code, Au's d orbitals hold 9.35 electrons, and dxy + dx²−y² − (dxz + dyz)/2 − dz² is −0.03, with z along the axis of Vzz. These counts move charge from anions to cations, so they compare only between sites with like neighbours, and to about 0.03 electron. A positive imbalance makes Vzz more positive, but uneven p orbitals, which aren't counted, often outweigh it.", "The isomer shift is against a source in Pt, from the density at the nucleus by a straight line that is fitted to the measured shifts of 12 sites. It misses those by nearly a fifth of their range, so the shift isn't given as a value."]}, "run_times": {"this_property": ["r²SCAN single point with electric field gradients (17 atoms, 9×9×9 k-mesh): 3.7 min on 4 vCPUs (Intel Xeon).", "r²SCAN single point with electric field gradients on a coarser k-mesh as a check (17 atoms, 324 k-points): 3.3 min on 4 vCPUs (Intel Xeon).", "r²SCAN single point (17 atoms, 324 k-points): 12 s on 16 vCPUs (AMD EPYC).", "Together these used 31 vCPU-minutes."]}}